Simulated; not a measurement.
{"formula": "YScO3", "space_group": "Pnma", "property": "orbital make-up of the electronic states", "method": {"name": "r²SCAN, with Löwdin's projections of the states", "program": "our DFT code", "known_error": "In our tests on 61 crystals, our DFT code and VASP agreed within 0.05 eV on a centre and 1 point on a share nine times in ten, but another choice of orbitals often changes a share by 10 to 60% of itself, and typically moves a centre by 0.1 eV, or by 0.3 for an early metal's d and 0.7 for a metal's p."}, "notes": ["Our DFT code projects the states on free atoms' orbitals, made orthogonal by Löwdin's method, and our own script averages over energy, so counts and shares are approximate.", "A shell's centre is the mean energy of the middle 80% of its filled states, over all its element's atoms, and its marks are the means around their 10% and 90% points. Its count includes its share of the bonds, so a formally empty shell has one too.", "What a shell has below the lowest energy that is counted, as in the 2s bands of N, O and F, is left out, so its count can be short.", "Energies are from the valence-band top, and states are counted down to −12 eV. A shell may have gaps between its marks, so its centre is a mean and needn't be a level. Weight in a distant band can pull a mark far out, and the centre too.", "The shares of the highest filled and the lowest empty state are means over any states that are degenerate with them. Those within 0.3 eV can differ, since a flatter band nearby can outweigh that state.", "The rest of the states lies in shells that aren't named, such as most elements' outer s, or in no orbital, as between the atoms. Most metals' empty p shells aren't projected on, so their neighbours' counts and shares take in part of that weight.", "The d shells of Y and Sc are wide enough to take in part of the neighbours' states, so their weight in the filled states can be too high.", "The remaining notes are on the crystal's structure and ground state.", "The gap in r²SCAN is typically 20 to 30% too narrow, by our tests."], "structure": {"cell": {"a": 5.712, "b": 7.912, "c": 5.42}, "sites": [["Y", "4c", 0.0631, 0.25, 0.4801], ["Sc", "4a", 0, 0, 0], ["O", "4c", 0.4433, 0.25, 0.6294], ["O", "8d", 0.194, 0.5678, 0.6912]], "relaxed_in": "r²SCAN", "starting_structure": "a calculated one from the Materials Project"}, "values": {"filled_shells": {"Y 4d": {"electrons_per_atom": 1.2, "centre_eV": -2.23, "lower_mark_eV": -3.3, "upper_mark_eV": -0.9}, "Sc 3d": {"electrons_per_atom": 1.2, "centre_eV": -2.28, "lower_mark_eV": -3.3, "upper_mark_eV": -1.0}, "O 2p": {"electrons_per_atom": 5.0, "centre_eV": -1.66, "lower_mark_eV": -3.1, "upper_mark_eV": -0.5}}, "shares_within_0.3_eV_of_the_valence_band_top_percent": {"O 2p": 95, "Sc 3d": 1, "Y 4d": 1, "the rest": 2}, "shares_within_0.3_eV_of_the_conduction_band_bottom_percent": {"Sc 3d": 70, "Y 4d": 20, "O 2p": 7, "the rest": 2}, "shares_of_the_highest_filled_state_percent": {"O 2p": 97, "Y 4d": 1, "the rest": 2}, "shares_of_the_lowest_empty_state_percent": {"Sc 3d": 85, "Y 4d": 8, "O 2p": 6, "the rest": 1}}, "ground_state": {"method": "r²SCAN", "program": "our DFT code", "energy_above_hull_meV_per_atom": 15, "magnetic_order": "none"}, "run_times": {"this_property": ["Our DFT code, r²SCAN single point with density of states (20 atoms, 100 k-points, 700-point k-mesh for the density of states): 25 s on 16 vCPUs (AMD EPYC)."]}}